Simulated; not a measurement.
{"formula": "Mo2Ni3Ir4", "space_group": "C2/m", "property": "plasma frequency and Fermi velocity", "method": {"name": "r²SCAN", "program": "The DFT code and BoltzTraP2 26.3.1", "known_error": "In our tests on 28 metals, its plasma frequencies missed the measured ones by 13% in the median and were mostly too high, most of all in the magnets Fe and FeSn, at 1.7 and 2.6 times the measured."}, "notes": ["BoltzTraP2 interpolated the bands from 3588 irreducible k-points. The sums over the Fermi surface are at 300 K, without spin–orbit coupling. The plasma frequency is Drude's, unscreened. All electrons are taken to have one mean free path λ, which isn't calculated. Correlations that make electrons heavier are left out.", "These are the figures of the magnetic order that is given, and can change much with that order."], "caution": "The crystal's structure or ground state is in some doubt; see the notes after the results.", "structure": {"cell": {"a": 8.41, "b": 3.779, "c": 7.893, "beta": 107.45}, "sites": [["Mo", "4i", 0.3305, 0, 0.7747], ["Ni", "2a", 0, 0, 0], ["Ni", "4i", 0.3316, 0, 0.4466], ["Ir", "4i", 0.0054, 0, 0.3388], ["Ir", "4i", 0.3393, 0, 0.1123]], "relaxed_in": "r²SCAN", "starting_structure": "a calculated one from the Alexandria database"}, "values": {"plasma_frequency_eV": 3.82, "rms_fermi_velocity_1e5_m_per_s": 2.75, "resistivity_times_mean_free_path_1e-16_ohm_m2": 10.3, "lowest_plasma_frequency_eV": 3.67, "highest_plasma_frequency_eV": 4.06, "resistivity_times_mean_free_path_along_best_axis_1e-16_ohm_m2": 9.31, "resistivity_times_mean_free_path_along_worst_axis_1e-16_ohm_m2": 11.4, "spin_polarisation_of_current_percent": 2}, "ground_state": {"method": "r²SCAN", "program": "dft", "energy_above_hull_meV_per_atom": 67, "magnetic_order": "ferromagnetic", "kind_of_order_is_decided_in_this_method": false}, "notes_on_the_results": {"notes": ["The plasma frequency is 4.06 eV normal to the ab plane, 3.73 along b and 3.67 along a, with a root mean square of 3.82.", "The resistivity times λ is 9.31 × 10⁻¹⁶ Ω m² at 8° from c, 10.4 along b and 11.4 at 8° from the normal to the bc plane, with a harmonic mean of 10.3.", "The mean plasma frequency is 2.73 eV for the majority spin and 2.67 eV for the minority spin, which add in squares. In these sums the two spins have 0.46 and 0.52 states per eV and atom, with root-mean-square velocities of 2.86 and 2.65 × 10⁵ m/s. With one relaxation time, the current's spin polarisation is 2%, in favour of the majority spin.", "The remaining notes are on the crystal's structure and ground state.", "DFT often gives a metal weak moments that the real one lacks, so this one's may not be real.", "The moments vanish in a run with spin–orbit coupling, so the magnetic order that is given may exist only without it."]}, "run_times": {"this_property": ["r²SCAN single point with band energies, 15 runs (9 atoms, 768 k-points, spin-polarised): from 33 s (bands at 163 k-points) to 97 s (bands at 512 k-points) on 16 vCPUs, summing to 12 min.", "BoltzTraP2, band interpolation and Boltzmann transport, 3 runs (9 atoms, 15 bands): from 5 s (163 irreducible k-points) to 9 s (1,214 irreducible k-points) on 4 vCPUs (AMD EPYC), summing to 19 s.", "BoltzTraP2, band interpolation and Boltzmann transport (9 atoms, 15 bands, 3,588 irreducible k-points): 40 s on 32 vCPUs (Intel Xeon).", "Together these used 3.7 vCPU-hours."]}}